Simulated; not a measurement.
{"material": "amorphous Ta₅₉Al₂₂Hf₁₉ oxide", "family": "amorphous high-κ oxides", "design": {"base": "Ta", "second": "Hf", "second_percent": 19, "third": "Al", "third_percent": 22, "fourth": null, "fourth_percent": 0, "nitrogen": 0}, "nominal_atomic_percent": {"Al": 6.91, "Hf": 5.97, "O": 68.6, "Ta": 18.52}, "method": "One cell of this glass, which learned potentials quenched from the melt and DFT then relaxed. One cell's values scatter about the glass's. Springs kept the hot anions from pairing. So fast a quench leaves more disorder than a real glass has, and the composition may really crystallise or unmix. VASP then calculated the cells in r²SCAN+rVV10 at one k-point, without spin. A cell counts as relaxed if no force is over 0.15 eV/Å. A learned potential proposes how the ions follow a strain or a field, and directions in which it slides are pinned. That can leave one cell's modulus a fifth too high. The moduli are Voigt's averages, an upper bound. Neighbours are counted within 1.32 times the cation's usual distance to its three nearest anions, and their means are over the cations. The mean bond length averages each kind of bond's median. The formation energy is from the elements' crystals and molecules, whose runs had their own cutoff and k-meshes, with no correction. The electrons' responses are plain r²SCAN's. The spectrum is of independent electrons on a finer mesh, with the empty bands raised by HSE06's shift. Tauc's line is fitted where α is 30,000 to 200,000 per cm, and no gap is given where it ends well below the cells' lowest transitions. The index is at 633 nm, from ε∞ in a finite field, with that spectrum's dispersion.", "check_against_measurements": {"summary": "Against measurements on dense films and bulk glasses of oxides and oxynitrides, this method's mean error, and its root-mean-square error in a change, were: density 1% low and 5% (45 cases); Young's modulus 18% low and 21% (29 cases); index 1% high and 3% (34 cases); dielectric constant κ 3% low and 37% (76 cases); Tauc gap 13% low and 23% (31 cases, and 1 with no value). Over amorphous materials of all sorts, they were 1% high and 2% for 50 bond lengths, and 1% high and 13% for 53 coordination numbers. No formation energy or thermal conductivity was compared.", "properties": {"density": {"bar": "met", "least_change_taken_as_resolved": "12%"}, "Young's modulus": {"bar": "missed, with an error in a change of 21% (23% among films), against a bar of 11% and 64% for predicting no change", "least_change_taken_as_resolved": "26%"}, "refractive index": {"bar": "missed, with an error in a change of 4.1% among films, against a bar of 3.5% and 19% for predicting no change", "least_change_taken_as_resolved": "7%"}, "dielectric constant κ": {"bar": "missed, with an error in a change of 37% (45% among films), against a bar of 15% and 90% for predicting no change", "least_change_taken_as_resolved": "57%"}, "Tauc gap": {"bar": "missed, with an error in a change of 23%, against a bar of 9% and 39% for predicting no change", "least_change_taken_as_resolved": "26%"}, "mean bond length": {"bar": "missed, with an error in a change of 2.7% among films, against a bar of 2% and 22% for predicting no change", "least_change_taken_as_resolved": "4%"}, "mean coordination number": {"bar": "missed, with an error in a change of 13% (15% among films), against a bar of 10% and 69% for predicting no change", "least_change_taken_as_resolved": "17%"}}}, "atoms_in_the_cell": {"Al": 7, "Hf": 6, "O": 70, "Ta": 19}, "density_g_per_cm3": 7.128, "youngs_modulus_gpa": 105.444, "mean_coordination": 5.625, "mean_bond_length_angstrom": 1.967, "formation_energy_ev_per_atom": -3.176, "static_dielectric_constant": 14.038, "refractive_index": 2.004, "tauc_gap_ev": 4.964, "bulk_modulus_gpa": 80.088, "shear_modulus_gpa": 41.171, "electronic_dielectric_constant": 3.876, "hse06_gap_between_levels_at_gamma_ev": 4.814, "failures": [], "structure_from_the_learned_potential": {"cubic_cell_side_angstrom": 11.102, "positions_angstrom": {"Al": [[3.067, 1.253, 0.703], [3.061, 6.04, 6.311], [5.259, 10.518, 0.998], [0.445, 4.557, 7.66], [11.006, 11.035, 0.278], [7.669, 10.453, 9.989], [3.119, 0.902, 7.532]], "Hf": [[0.963, 2.231, 10.043], [3.688, 3.776, 9.104], [2.724, 3.666, 3.259], [0.424, 10.885, 7.948], [5.426, 1.722, 2.963], [5.585, 2.436, 5.921]], "O": [[2.494, 2.732, 5.027], [1.613, 3.642, 8.644], [6.343, 10.733, 2.611], [11.036, 3.645, 11.07], [2.0, 0.68, 8.895], [2.765, 7.779, 6.778], [8.771, 0.161, 3.102], [7.064, 2.315, 4.271], [5.779, 4.467, 5.757], [3.384, 1.954, 2.31], [10.302, 5.816, 1.725], [6.364, 10.241, 8.829], [8.65, 8.028, 1.273], [5.417, 3.321, 10.075], [5.511, 7.642, 7.998], [2.933, 2.493, 10.557], [3.167, 5.297, 10.398], [9.707, 1.995, 4.873], [8.253, 6.699, 9.372], [1.593, 1.006, 6.581], [1.926, 9.496, 3.042], [4.738, 6.647, 5.656], [5.09, 9.38, 5.38], [11.069, 3.27, 6.521], [4.806, 3.511, 3.733], [1.641, 4.613, 1.689], [0.696, 7.809, 4.776], [4.052, 5.256, 2.192], [5.136, 7.328, 3.279], [4.042, 5.23, 7.65], [9.256, 3.105, 8.5], [3.623, 7.737, 0.558], [3.448, 10.614, 0.339], [10.352, 9.12, 2.638], [10.662, 7.411, 10.543], [1.278, 5.838, 6.807], [10.786, 0.609, 9.754], [6.828, 9.867, 0.388], [6.828, 5.378, 3.486], [9.875, 2.244, 1.754], [8.934, 9.421, 9.272], [8.009, 3.986, 10.793], [0.421, 8.803, 8.399], [9.243, 4.086, 3.27], [3.046, 5.274, 4.626], [1.444, 7.29, 1.571], [7.5, 8.767, 3.722], [4.906, 1.024, 4.753], [4.175, 2.338, 7.519], [8.638, 4.164, 6.042], [7.224, 1.825, 6.891], [5.236, 1.213, 0.761], [9.307, 10.627, 0.624], [9.98, 0.74, 7.169], [4.063, 10.559, 7.451], [7.597, 1.129, 10.153], [0.9, 9.808, 6.163], [1.21, 1.105, 0.695], [9.686, 9.666, 5.066], [0.604, 0.458, 4.138], [6.91, 4.759, 8.225], [9.825, 7.662, 6.951], [9.305, 6.796, 4.384], [7.346, 9.272, 6.543], [7.382, 6.586, 6.027], [4.319, 9.585, 2.269], [7.137, 2.435, 1.842], [0.808, 9.522, 0.494], [10.301, 5.469, 8.575], [0.674, 3.203, 3.419]], "Ta": [[4.999, 5.527, 4.057], [8.371, 5.218, 4.525], [10.525, 7.614, 1.29], [8.68, 2.009, 3.244], [0.777, 2.072, 5.188], [6.754, 2.468, 11.043], [8.553, 8.305, 5.506], [2.874, 6.01, 0.943], [8.539, 4.766, 9.174], [0.368, 9.68, 4.192], [5.568, 9.083, 3.674], [10.819, 3.943, 1.813], [9.026, 2.326, 6.772], [5.559, 9.445, 7.391], [8.235, 9.807, 1.946], [2.51, 9.126, 1.311], [9.724, 7.806, 8.935], [0.953, 7.9, 6.638], [5.91, 5.988, 7.113]]}}, "structure_relaxed_by_dft": {"cubic_cell_side_angstrom": 11.066, "positions_angstrom": {"Al": [[3.039, 1.25, 0.686], [3.078, 6.02, 6.263], [5.215, 10.48, 0.964], [0.442, 4.543, 7.617], [10.917, 11.01, 0.291], [7.793, 10.437, 10.063], [3.109, 0.9, 7.532]], "Hf": [[0.919, 2.242, 10.013], [3.658, 3.758, 9.075], [2.711, 3.656, 3.253], [0.419, 10.817, 7.943], [5.387, 1.683, 2.953], [5.533, 2.449, 5.872]], "O": [[2.502, 2.726, 5.026], [1.592, 3.629, 8.611], [6.32, 10.7, 2.61], [10.978, 3.683, 11.025], [1.981, 0.669, 8.886], [2.793, 7.752, 6.719], [8.752, 0.17, 3.039], [7.019, 2.286, 4.26], [5.9, 4.483, 5.679], [3.367, 1.946, 2.298], [10.268, 5.816, 1.745], [6.462, 10.165, 8.876], [8.601, 7.99, 1.265], [5.38, 3.33, 10.041], [5.525, 7.617, 8.011], [2.898, 2.504, 10.525], [3.151, 5.31, 10.334], [9.662, 1.971, 4.869], [8.205, 6.68, 9.307], [1.598, 0.971, 6.566], [1.911, 9.46, 3.033], [4.762, 6.604, 5.642], [5.057, 9.313, 5.423], [11.033, 3.245, 6.507], [4.78, 3.464, 3.786], [1.636, 4.604, 1.682], [0.69, 7.767, 4.727], [4.062, 5.189, 2.181], [5.06, 7.333, 3.266], [4.067, 5.194, 7.593], [9.261, 3.082, 8.501], [3.665, 7.717, 0.61], [3.414, 10.575, 0.292], [10.287, 9.138, 2.611], [10.63, 7.351, 10.513], [1.303, 5.803, 6.76], [10.72, 0.62, 9.725], [6.793, 9.821, 0.408], [6.798, 5.373, 3.367], [9.835, 2.24, 1.73], [8.98, 9.385, 9.22], [7.967, 3.987, 10.786], [0.475, 8.722, 8.373], [9.197, 4.076, 3.275], [3.041, 5.268, 4.593], [1.452, 7.267, 1.541], [7.441, 8.748, 3.721], [4.889, 0.975, 4.744], [4.14, 2.349, 7.487], [8.657, 4.148, 6.039], [7.17, 1.852, 6.872], [5.195, 1.205, 0.74], [9.19, 10.58, 0.52], [9.949, 0.716, 7.148], [4.105, 10.557, 7.51], [7.576, 1.152, 10.117], [0.877, 9.764, 6.138], [1.183, 1.102, 0.691], [9.637, 9.667, 5.022], [0.592, 0.464, 4.103], [6.909, 4.696, 8.193], [9.817, 7.647, 6.89], [9.252, 6.756, 4.336], [7.349, 9.259, 6.528], [7.372, 6.581, 6.001], [4.263, 9.631, 2.275], [7.092, 2.422, 1.85], [0.751, 9.49, 0.502], [10.281, 5.478, 8.518], [0.667, 3.194, 3.421]], "Ta": [[5.007, 5.509, 4.026], [8.267, 5.206, 4.541], [10.486, 7.615, 1.287], [8.647, 2.028, 3.233], [0.781, 2.051, 5.183], [6.716, 2.469, 11.014], [8.534, 8.275, 5.472], [2.888, 5.988, 0.937], [8.528, 4.745, 9.165], [0.359, 9.651, 4.183], [5.501, 9.083, 3.697], [10.777, 3.951, 1.823], [8.988, 2.309, 6.763], [5.604, 9.438, 7.436], [8.164, 9.762, 1.963], [2.491, 9.096, 1.299], [9.719, 7.745, 8.883], [0.971, 7.847, 6.601], [5.906, 5.967, 7.128]]}}, "run_times": ["melt and quench on the learned potential PET-MAD-S 1.6 (with VASP's single points, to correct its pressure), 6 runs (102 atoms): 6,122 to 8,580 s each on 4 vCPUs (AMD EPYC, Intel Xeon).", "r²SCAN+rVV10 relaxation in VASP, 6 runs (102 atoms): 417 to 2,118 s each on 16 vCPUs (AMD EPYC, Intel Xeon).", "r²SCAN response to a field in VASP, 4 runs (102 atoms): 1,890 to 3,212 s each on 16 vCPUs (AMD EPYC).", "r²SCAN+rVV10 force constants in VASP, 4 runs (102 atoms): 664 to 920 s each on 16 vCPUs (AMD EPYC).", "r²SCAN+rVV10 elastic constants in VASP, 6 runs (102 atoms): 1,157 to 1,401 s each on 16 vCPUs (AMD EPYC, Intel Xeon).", "HSE06 levels in VASP, 4 runs (102 atoms): 234 to 467 s each on 16 vCPUs (AMD EPYC).", "r²SCAN optical spectrum in VASP, 4 runs (102 atoms): 640 to 1,152 s each on 16 vCPUs (AMD EPYC)."]}